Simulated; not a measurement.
{"formula": "Ba2CmF8", "space_group": "C2/m", "property": "effective masses", "method": {"name": "r²SCAN without spin–orbit coupling or phonons, as the bare bands' conductivity masses, averaged over each edge's carriers at 300 K", "program": "The DFT code and BoltzTraP2 26.3.1"}, "notes": ["A carrier's mass is the harmonic mean over directions.", "The distance to the next band is the least at one k-point, among the states within 0.1 eV of the edge.", "A density-of-states mass is that of one band with both spins which would hold as many carriers.", "The moments are held in their order, which a real crystal may have lost at 300 K. Another order, even of nearly the same energy, can halve or double a heavy mass.", "Values are capped at 50 mₑ. A heavier mass is only rough, and the interpolation's noise can make it far too light.", "In reality an actinide's 5f bands are much changed by spin–orbit coupling and by correlation, which are left out, so the figures for any edge that is made of them are only a rough guide.", "Coordinates of k are in the reciprocal axes of the conventional cell.", "The remaining notes are on the crystal's structure and ground state.", "Nearly all the compounds of Cm from which the hull is built are copies of like elements' compounds, so a missing competing phase is likelier than usual.", "A partly filled 5f shell has several states in r²SCAN, and a calculation can end in one that is up to 0.1 eV per atom above the lowest, with another gap and another ranking of the magnetic orders.", "The ground state's moments on curium are the spins alone, without the orbital moments that spin–orbit coupling brings. The real moments on curium, and their order, may be quite different, or they may vanish.", "r²SCAN puts the filled 5f levels of curium too high and the empty ones too low, so the real gap may be much wider than r²SCAN's, as it was by 1.5 to 2 eV in our tests of three dioxides.", "r²SCAN can choose the wrong magnetic order, or give one to a crystal that really has none."], "caution": "Some of these results are doubtful; see the notes after them.", "values": {"electron_mass_mₑ": 7.3, "electron_masses_by_direction_mₑ": {"along b": 4.3, "at 2° from c": 6.2, "at 2° from the normal to the bc plane": "over 50"}, "electron_density_of_states_mass_mₑ": 5.1, "effective_density_of_conduction_states_at_300_K_per_cm3": 2.9e+20, "conduction_bottom_at": "zone-boundary point k = (1, 0, −0.5)", "distance_to_the_next_conduction_band_of_its_spin_eV": "over 5", "distance_to_the_conduction_bottom_of_the_other_spin_eV": 2.92, "hole_mass_mₑ": 8.9, "hole_masses_by_direction_mₑ": {"along b": 7.0, "at 29° from [101]": 8.5, "at 25° from [10−1]": 13}, "hole_density_of_states_mass_mₑ": 4.8, "effective_density_of_valence_states_at_300_K_per_cm3": 2.7e+20, "valence_top_at": "Γ", "distance_to_the_next_valence_band_of_its_spin_eV": 0.18, "distance_to_the_valence_top_of_the_other_spin_eV": 0.44}, "structure": {"cell": {"a": 15.925, "b": 4.193, "c": 5.447, "beta": 108.33}, "sites": [["Ba", "4i", 0.3272, 0, 0.3178], ["Cm", "2a", 0, 0, 0], ["F", "4i", 0.0943, 0, 0.3832], ["F", "4i", 0.1265, 0, 0.9293], ["F", "4i", 0.2758, 0, 0.7474], ["F", "4i", 0.4874, 0, 0.2087]], "relaxed_in": "r²SCAN", "starting_structure": "a guess, made by putting other elements into another crystal's structure, with its cell estimated from like compounds, by learned potentials and a fit to DFT's volumes"}, "ground_state": {"method": "r²SCAN", "program": "dft", "energy_above_hull_meV_per_atom": 0, "magnetic_order": "ferromagnetic", "kind_of_order_is_decided_in_this_method": false}, "notes_on_the_results": {"notes": ["Electrons, whose edge lies at the zone-boundary point k = (1, 0, −0.5): 4.27 mₑ along b, 6.23 at 2° from c and 71 at 2° from the normal to the bc plane, with a harmonic mean of 7.34. Their density-of-states mass, that of one band with both spins which would hold as many carriers as all their valleys do, is 5.11 mₑ. At the edge's own wavevector, the next band of its spin lies 7.40 eV higher. Among the states within 0.1 eV of the edge, that vertical distance falls to about 7.00 eV. The other spin's edge lies about 2.92 eV higher.", "The gap of these bands, 0.50 eV, is well under HSE06's, 2.04, so their edges may be other states than the real ones, or have other shapes.", "The remaining notes are on the crystal's structure and ground state.", "The magnetic order is undecided, since the lowest states are too close to rank with confidence.", "The gap depends on the order: in r²SCAN and on the same k-points, another state, with opposed spins and no net moment, has a gap that is 0.06 eV wider."], "on_the_method": {"known_error": "We have no test on magnets or on bands as narrow as its electrons' and holes', whose masses depend strongly on the functional, and whose real carriers often hop as small polarons."}}, "run_times": {"this_property": ["r²SCAN single point with band energies, 5 runs (11 atoms, 240 k-points, spin-polarised): from 26 s (bands at 1 k-point) to 72 s (bands at 320 k-points) on 16 vCPUs (Intel Xeon), summing to 4.0 min.", "BoltzTraP2, band interpolation and Boltzmann transport (11 atoms, 8 bands, 302 irreducible k-points): 6 s on 4 vCPUs (Intel Xeon).", "Together these used 65 vCPU-minutes."]}}